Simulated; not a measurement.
{"formula": "HgPbP14", "space_group": "Pnma", "property": "point defect", "of": {"defect": "S on P's site", "site": ["P", "8d", 0.1387, 0.0484, 0.1357]}, "method": {"name": "HSE06 supercell at one k-point, with the atoms held where r²SCAN left them after a search in PBEsol, and corrected for its size", "program": "VASP 6.6.1, with our DFT code for the band gap and the permittivities, and pydefect 0.10.1 for the correction"}, "notes": ["Only the nearest neighbours are listed, so longer bonds may be left out."], "caution": "The crystal's structure or ground state is in some doubt; see the notes after the results.", "structure": {"cell": {"a": 13.229, "b": 9.874, "c": 11.041}, "sites": [["Hg", "4c", 0.1851, 0.25, -0.0004], ["Pb", "4c", 0.3256, 0.25, 0.5917], ["P", "4c", 0.0279, 0.25, 0.8395], ["P", "4c", 0.0887, 0.25, 0.3936], ["P", "4c", 0.3276, 0.25, 0.8464], ["P", "4c", 0.4502, 0.25, 0.2233], ["P", "8d", 0.0249, 0.5766, 0.8472], ["P", "8d", 0.0799, 0.5784, 0.4107], ["P", "8d", 0.0598, 0.0831, 0.7128], ["P", "8d", 0.1387, 0.0484, 0.1357], ["P", "8d", 0.1788, 0.0771, 0.326]], "relaxed_in": "r²SCAN", "starting_structure": "a measured one from the Crystallography Open Database"}, "values": {"host_band_gap_eV": 2.04, "stable_charges": [1, -1], "transition_levels": [{"charges": "+1/-1", "above_valence_band_eV": 1.62, "below_conduction_band_eV": 0.42}]}, "ground_state": {"method": "r²SCAN", "program": "our DFT code", "energy_above_hull_meV_per_atom": 0, "magnetic_order": "none"}, "notes_on_the_results": {"notes": ["Charges from +1 to −1 were calculated, in a supercell of 64 atoms whose images lie 9.9 Å apart. There, at one mean-value k-point, away from Γ, VASP relaxed 14 defect structures with PBEsol, and then, with r²SCAN, the best at each charge that the defect held. A relaxation stops, often at its first step in the second functional, once it is predicted to gain under 4 meV more in the first or 8 meV in the second, and that gain is counted. One that runs out of steps may have up to 50 meV left. The size correction (after Kumagai and Oba) uses a static permittivity of 11.0 to 18.9 by axis. Of three sites it is on the one that is lowest at a charge of +1, by 0.73 and 0.76 eV in PBEsol. Its other charges were started only there, and on another site its levels may differ. Of the nine sites that P has, only three were calculated.", "VASP then ran HSE06 on three of the defect's structures and on the perfect cell, with the atoms held. Those are the states that were stable in r²SCAN or might become so, and the hybrid hasn't tested any other charge. The valence-band top is the perfect cell's highest level, moved by r²SCAN's step from its k-point to the true top, and the gap of 2.0 eV is HSE06's by our DFT code. These values leave out spin–orbit coupling, which narrows the ground state's gap by 0.03 eV.", "As the Fermi level rises through the gap, the defect's charge goes from +1 to −1. (+1/−1) lies 1.62 eV above the valence-band top and 0.42 eV below the conduction-band bottom. It takes more than one electron at once (negative U), and there the charge 0 lies 0.16 eV higher.", "Counting from the valence-band top, the study from r²SCAN's energies, in the same gap, has (+1/−1) at 1.52 eV.", "At a charge of +1, it has 2 P at 2.13 Å, where P had 2 P at 2.19 Å and 1 Hg at 2.57 Å (of which 1 Hg is now 3.04 Å away). At a charge of −1, it has 1 P at 2.11 Å and 1 Hg at 2.65 Å, where P had 2 P at 2.19 Å and 1 Hg at 2.57 Å (of which 1 P is now 3.42 Å away), and lies 1.1 Å off the site.", "The remaining notes are on the crystal's structure and ground state.", "The crystal's relaxation moved far from the starting structure.", "Its volume ends 6% larger than in the measured structure from which it began, which is beyond the usual error.", "Spin–orbit coupling narrows the gap in r²SCAN little, if at all. In our tests on such compounds of Pb, Bi or Po, that gap was typically 20 to 30% narrower than HSE06's, which may itself be too wide."], "on_the_method": {"known_error": "Twenty donors' levels were 0.13 eV from measured ones on average, but the eight deeper than 0.1 eV were 0.3 off and the worst 1.2."}}, "run_times": {"this_property": ["Our DFT code, r²SCAN single point (64 atoms, 8 k-points): 16 s on 16 vCPUs (AMD EPYC).", "Our DFT code, HSE06 single point with band energies (64 atoms, 4 k-points, bands at 2 k-points): 8.0 min on 32 vCPUs (AMD EPYC).", "Our DFT code, r²SCAN single point with band energies (64 atoms, 3×3×3 k-mesh, bands at 4 k-points): 22 s on 16 vCPUs (AMD EPYC).", "Our DFT code, r²SCAN DFPT Γ-point phonons, permittivity and Born charges with their ground state (64 atoms, 18 k-points, further k-points of its own for the field's response): 14 min on 16 vCPUs (AMD EPYC).", "pydefect, finite-size charge corrections, 15 runs: 1 to 3 s each on 4 vCPUs (AMD EPYC), summing to 37 s.", "Its runs, timed or not, include those on the perfect crystal, and the semilocal search for the defect's structures."]}}